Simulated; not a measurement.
{"subject": "A step of wet etching: the Si–Ge bond of SiH(GeH₃)₂–GeH₃, attacked in water by H₂O₂ with HF, as an oxidant, with 3 further water molecules", "context": "The cluster is a free molecule that stands for one site of SiGe, with no lattice to hold it. The etchant is met in mixtures of HF and H₂O₂. Clusters and etchants are crossed systematically, so this needn't be a workable etch, and one step's rate isn't a film's etch rate.", "cluster_smiles": "[GeH3][SiH:1]([GeH3])[GeH3:2]", "etchant_smiles": "[OH:3][OH:4].F", "numbered_atoms": "1 is the centre, 2 leaves it, and 3 or an atom like it attacks, and parts from 4. Protons on N, O, S and halogens are free to move, so the names are of the starting forms.", "total_charge": 0, "method": {"search": "A learned potential (OrbMol-v2), with a correction for the solvent that we fitted to DFT, searched at random for the complexes, intermediates and saddles, with protons passing directly or by way of the other molecules. It kept only paths on which the named etchant breaks the named bond, though a water may bind the centre too, and which leave the cluster's other bonds whole. So an attack by another of the molecules, on another bond or on a capping group may be faster. Most of that search ran on a quicker network that we taught to copy the potential, which then refined the lowest. All structures are closed shells, so no path by way of radicals, or of the solid's own electrons and holes, was searched.", "structures_and_vibrations": "B3LYP-D4 in PySCF, in a C-PCM continuum of water with SMD's radii (but at least 2 Å for metals), then converged the lowest candidates, followed each saddle downhill to both its ends by relaxations in short steps, and gave the vibrations, by differences of its forces. Its basis is def2-SVP on H to F, and def2-TZVP on heavier atoms without the main groups' f functions, with diffuse functions on N, chalcogens and halogens. Every structure, vibration and energy here is from DFT or beyond. ", "energies": "Final energies are single points by PySCF, in the def2-TZVPD basis with density fitting, in SMD's continuum of water at 25 °C, with SMD18's radii for Br and I and at least 2 Å for each metal. Elements past Kr have def2's scalar-relativistic core potentials, and there is no other relativity, no spin–orbit coupling and no counterpoise correction. The second continuum is C-PCM, with 1.2 times the van der Waals radii (1.32 Å for H, and at least 2.4 Å for metals) and no surface tensions. The values in a vacuum are on the same structures. There most ions with two or more negative charges don't bind their last electrons, which only the basis holds in. CCSD(T) is a composite estimate of its basis limit in a vacuum, with ωB97M-V's solvation energy added: Hartree–Fock in quadruple zeta, MP2's correlation extrapolated from triple and quadruple zeta (both by PySCF), and Psi4's DLPNO-CCSD(T) less its local MP2 in triple zeta, with its normal cut-offs, but for a tight one on pairs and looser ones on triples. The bases are jun-cc-pV(n+d)Z for H, B to F and Al to Cl, cc-pwCVnZ for the d block, and aug-cc-pwCVnZ less its highest diffuse shell for the heavier p block, with core potentials from Cu on. The d block's outer cores and the heavier p block's d shells are correlated, and other cores are frozen. On 14 small reactions of ours, the local approximation was 0.014 eV (0.6% of their mean size) from canonical CCSD(T) on average, and at most 0.04 eV (3%), and bound every complex a little too weakly.", "charges_and_bond_orders": "Charges, Wiberg's bond orders (both in intrinsic atomic orbitals) and frontier levels are ωB97M-V's in SMD. Atoms are numbered by their lines in that point's own structure, and angles are in degrees.", "free_energies": "A free energy adds to each method's energy the zero-point and thermal terms of a rigid rotor and harmonic oscillator, with Grimme's free-rotor entropy for soft modes, at 1 mol/L. Each state is the lowest arrangement that was found for it, with no symmetry number or entropy of conformers, so values are for one bond. Changes of conformer and of hydrogen bonds, the moves of protons away from an intermediate's centre or within the reactants' and products' complexes, and a metal's uptake of water are all taken to be fast.", "barriers_and_rates": "The barrier is the largest rise in free energy along the path, from the separate reactants, their complex, or any intermediate that is reached before that rise's top. B3LYP-D4, with estimated thermal terms, judges which minima off the path are so reached. But where such a minimum seemed deep enough to raise the barrier, and its way in lay within about 30 kJ/mol of that top, ωB97M-V at 25 °C settles it for all methods. Every method's barrier is along the path that is lowest by ωB97M-V, which needn't be its own lowest. Rates are Eyring's, with no tunnelling or recrossing. The continuum is that of pure water at 25 °C at every temperature, which is a rough stand-in for a hot or concentrated bath, and its own entropy is counted in the energy. Bringing molecules together costs a gas's entropy here, so a barrier from the separate reactants probably grows too fast with temperature, by roughly 15 kJ/mol in 100 K, and these rates give no reliable activation energy."}, "known_errors": "These calculations missed their check against measurements, in every method. On 31 measured rates of molecules in water, ωB97M-V's barriers are 13 kJ/mol (17%) off on average, which is over a hundredfold in rate. It orders 49 of 53 clearly different pairs of molecules' rates rightly, but its differences are about as far off as the measured ones are large. Against 19 etch rates of Si, Ge and their compounds, each taken as one site's barrier, it's 27 kJ/mol (30%) off, and orders only 16 of 21 clear pairs rightly, so it doesn't predict selectivities. Its 22 activation energies are 30 kJ/mol (51%) too low on average. No molecule tested an oxidation, fluoride's attack on Si, or any bond of Si or Ge but Si–O, and nothing tested HfO₂, ZrO₂, a low-k film or any III–V compound but AlN. For bonds of Ge, ωB97M-V rightly makes SiGe slower than Si in TMAH, but with a barrier 40 kJ/mol (46%) too high. That of Ge in H₂O₂ is 57 (83%) too high, which wrongly makes it slower than Si there, though it really etches far faster. In our oxidations by peroxides, ωB97M-V is on average 14 kJ/mol (about 12% of the barrier) above CCSD(T) at 100 highest saddles whose O–O is over 1.7 Å, by up to 49, but on average level with it at 292 shorter ones. So a barrier with a long O–O is probably too high, and its choice between two mechanisms with unlike O–O lengths is unreliable. The products' complex is the lowest oxidised form that was found, which may lie further steps beyond the last saddle. In our own tests, three new searches in place of the one, with an earlier and less thorough way of following them up, moved 102 barriers by 4 kJ/mol (6%) on average, 13 of them by over 10, and by at most 26. Converging and vibrating the structures again in a triple-zeta basis on every atom moved 21 smaller cases' barriers by 1.2 kJ/mol (1.4%) on average, and by at most 4. The forces leave out the grid's response. Adding it, on a finer grid, moved 34 structures' free energies by 0.3 kJ/mol on average (0.4% of a typical barrier), and by at most 3.", "separate_reactants": {"about": "The zero of every level is the cluster alone at 1 mol/L, and the etchant together with its waters at 1 mol/L, each in the continuum. That leaves out the coming together of HF and H₂O₂ from a dilute bath, whose free energy is +10 kJ/mol by ωB97M-V at 1 mol/L, from three waters round each.", "cluster": {"centre": "Si2", "centre's_charge": 0.14, "centre's_neighbours": [{"atoms": "Si2–Ge4", "group": "GeH₃, which leaves", "length_ang": 2.39, "bond_order": 0.99, "charge": 0.24}, {"atoms": "Si2–Ge1", "group": "GeH₃", "length_ang": 2.39, "bond_order": 0.99, "charge": 0.24, "angle_from_the_leaving_atom": 110}, {"atoms": "Si2–Ge3", "group": "GeH₃", "length_ang": 2.391, "bond_order": 0.99, "charge": 0.24, "angle_from_the_leaving_atom": 110}, {"atoms": "Si2–H8", "group": "H", "length_ang": 1.49, "bond_order": 0.96, "charge": -0.1, "angle_from_the_leaving_atom": 109}], "highest_filled_eV": -9.488, "lowest_empty_eV": 1.269}, "etchant_with_its_waters": {"molecules": "H₂O₂ + HF + 3 H₂O", "highest_filled_eV": -10.851}}, "mechanism": "oxidation in several steps", "lowest_path_found": [{"point": "the reactants' complex", "molecules": "Ge₃SiH₁₀ + H₂O₂ + HF + 3 H₂O", "free_energy_at_25_C_kJ_per_mol": {"ωB97M-V": 24.2, "PBE0-D3(BJ)": 20.5, "r²SCAN-D4": 26.0, "LC-ωPBE-D3(BJ)": 20.2, "ωB97M-V in C-PCM": 42.9}, "energy_without_thermal_terms_by_ωB97M-V_kJ_per_mol": -25.0, "centre": "Si2", "centre's_charge": 0.12, "centre's_neighbours": [{"atoms": "Si2–Ge4", "group": "GeH₃, which leaves", "length_ang": 2.39, "bond_order": 0.99, "charge": 0.25}, {"atoms": "Si2–Ge1", "group": "GeH₃", "length_ang": 2.39, "bond_order": 0.99, "charge": 0.25, "angle_from_the_leaving_atom": 110}, {"atoms": "Si2–Ge3", "group": "GeH₃", "length_ang": 2.39, "bond_order": 0.99, "charge": 0.25, "angle_from_the_leaving_atom": 110}, {"atoms": "Si2–H14", "group": "H", "length_ang": 1.484, "bond_order": 0.96, "charge": -0.1, "angle_from_the_leaving_atom": 109}], "imaginary_modes_counted_as_real_per_cm": ["12i"]}, {"point": "saddle 1", "what": "Between the two ends of its descents, Si2–O5 forms, H23 moves from F7 to O9 and H28 moves from O5 to O10.", "unstable_mode_per_cm": "51i", "that_mode_mostly_changes": ["O5–H28"], "free_energy_at_25_C_kJ_per_mol": {"ωB97M-V": 126.8, "PBE0-D3(BJ)": 121.5, "r²SCAN-D4": 110.6, "LC-ωPBE-D3(BJ)": 135.8, "ωB97M-V in C-PCM": 144.7}, "energy_without_thermal_terms_by_ωB97M-V_kJ_per_mol": 79.7, "centre": "Si2", "centre's_charge": 0.5, "centre's_neighbours": [{"atoms": "Si2–Ge4", "group": "GeH₃, which leaves", "length_ang": 2.414, "bond_order": 0.9, "charge": 0.19}, {"atoms": "Si2–Ge1", "group": "GeH₃", "length_ang": 2.397, "bond_order": 0.94, "charge": 0.18, "angle_from_the_leaving_atom": 117}, {"atoms": "Si2–Ge3", "group": "GeH₃", "length_ang": 2.568, "bond_order": 0.71, "charge": -0.02, "angle_from_the_leaving_atom": 90}, {"atoms": "Si2–O5", "group": "O(O)", "length_ang": 1.858, "bond_order": 0.41, "charge": -0.58, "hydrogen_bonds_accepted": 0, "angle_from_the_leaving_atom": 84}, {"atoms": "Si2–H14", "group": "H", "length_ang": 1.494, "bond_order": 0.89, "charge": -0.16, "angle_from_the_leaving_atom": 125}], "other_changing_bonds": [{"atoms": "O5–H28", "length_ang": 2.677, "bond_order": 0}, {"atoms": "F7–H23", "length_ang": 1.256, "bond_order": 0.31}, {"atoms": "O9–H23", "length_ang": 1.113, "bond_order": 0.52}]}, {"point": "intermediate 1", "what": "an adduct", "molecules": "Ge₃SiH₁₁O₂⁻ + F⁻ + 2 H₃O⁺ + H₂O", "free_energy_at_25_C_kJ_per_mol": {"ωB97M-V": 126.5, "PBE0-D3(BJ)": 121.1, "r²SCAN-D4": 110.2, "LC-ωPBE-D3(BJ)": 135.4, "ωB97M-V in C-PCM": 145.1}, "energy_without_thermal_terms_by_ωB97M-V_kJ_per_mol": 79.4, "centre": "Si2", "centre's_charge": 0.5, "centre's_neighbours": [{"atoms": "Si2–Ge4", "group": "GeH₃, which leaves", "length_ang": 2.414, "bond_order": 0.9, "charge": 0.19}, {"atoms": "Si2–Ge1", "group": "GeH₃", "length_ang": 2.397, "bond_order": 0.94, "charge": 0.17, "angle_from_the_leaving_atom": 117}, {"atoms": "Si2–Ge3", "group": "GeH₃", "length_ang": 2.57, "bond_order": 0.7, "charge": -0.02, "angle_from_the_leaving_atom": 90}, {"atoms": "Si2–O5", "group": "O(O)", "length_ang": 1.856, "bond_order": 0.41, "charge": -0.58, "hydrogen_bonds_accepted": 0, "angle_from_the_leaving_atom": 84}, {"atoms": "Si2–H14", "group": "H", "length_ang": 1.494, "bond_order": 0.89, "charge": -0.16, "angle_from_the_leaving_atom": 125}]}, {"point": "saddle 2", "what": "Between the two ends of its descents, Ge4–O5 forms, Si2–Ge4 breaks, O5–O6 breaks, H21 moves from O10 to F7 and H26 moves from O9 to O6.", "unstable_mode_per_cm": "501i", "that_mode_mostly_changes": ["O5–O6", "Ge4–O5"], "free_energy_at_25_C_kJ_per_mol": {"ωB97M-V": 138.2, "PBE0-D3(BJ)": 122.1, "r²SCAN-D4": 91.4, "LC-ωPBE-D3(BJ)": 159.1, "ωB97M-V in C-PCM": 149.9}, "energy_without_thermal_terms_by_ωB97M-V_kJ_per_mol": 87.9, "centre": "Si2", "centre's_charge": 0.52, "centre's_neighbours": [{"atoms": "Si2–Ge4", "group": "GeH₃, which leaves", "length_ang": 2.526, "bond_order": 0.69, "charge": 0.17}, {"atoms": "Si2–Ge1", "group": "GeH₃", "length_ang": 2.484, "bond_order": 0.81, "charge": 0.08, "angle_from_the_leaving_atom": 91}, {"atoms": "Si2–Ge3", "group": "GeH₃", "length_ang": 2.393, "bond_order": 0.96, "charge": 0.18, "angle_from_the_leaving_atom": 107}, {"atoms": "Si2–O5", "group": "O(O)", "length_ang": 1.792, "bond_order": 0.48, "charge": -0.55, "hydrogen_bonds_accepted": 1, "angle_from_the_leaving_atom": 71}, {"atoms": "Si2–H14", "group": "H", "length_ang": 1.502, "bond_order": 0.86, "charge": -0.18, "angle_from_the_leaving_atom": 142}], "other_changing_bonds": [{"atoms": "Ge4–O5", "length_ang": 2.587, "bond_order": 0.16}, {"atoms": "O5–O6", "length_ang": 1.626, "bond_order": 0.8}, {"atoms": "O6–H26", "length_ang": 1.466, "bond_order": 0.22}, {"atoms": "F7–H21", "length_ang": 1.055, "bond_order": 0.5}, {"atoms": "O9–H26", "length_ang": 1.049, "bond_order": 0.61}, {"atoms": "O10–H21", "length_ang": 1.329, "bond_order": 0.32}]}, {"point": "the products' complex", "molecules": "Ge₃SiH₁₀O + HF + 4 H₂O", "free_energy_at_25_C_kJ_per_mol": {"ωB97M-V": -395.0, "PBE0-D3(BJ)": -379.2, "r²SCAN-D4": -386.5, "LC-ωPBE-D3(BJ)": -393.1, "ωB97M-V in C-PCM": -378.9}, "energy_without_thermal_terms_by_ωB97M-V_kJ_per_mol": -449.0, "centre": "Si2", "centre's_charge": 0.74, "centre's_neighbours": [{"atoms": "Si2–Ge4", "group": "GeH₃(O), which leaves", "length_ang": 3.167, "bond_order": 0, "charge": 0.81}, {"atoms": "Si2–Ge1", "group": "GeH₃", "length_ang": 2.397, "bond_order": 0.95, "charge": 0.18}, {"atoms": "Si2–Ge3", "group": "GeH₃", "length_ang": 2.393, "bond_order": 0.97, "charge": 0.21}, {"atoms": "Si2–O6", "group": "O(Ge)", "length_ang": 1.663, "bond_order": 0.75, "charge": -0.95, "hydrogen_bonds_accepted": 1}, {"atoms": "Si2–H14", "group": "H", "length_ang": 1.492, "bond_order": 0.9, "charge": -0.16}]}], "barrier": {"at_25_C_kJ_per_mol": {"ωB97M-V": 138.2, "PBE0-D3(BJ)": 122.1, "r²SCAN-D4": 110.6, "LC-ωPBE-D3(BJ)": 159.1, "ωB97M-V in C-PCM": 149.9}, "range_over_the_methods_kJ_per_mol": 48.5, "that_range_as_percent_of_ωB97M-V's_barrier": 35, "by_ωB97M-V_it_runs": "from the separate reactants to saddle 2", "its_parts_by_ωB97M-V_kJ_per_mol": {"energy_in_a_vacuum": 93.7, "the_continuum": -5.8, "zero_point_energy": -4.6, "thermal_enthalpy": 0.1, "minus_T_times_entropy": 54.9}, "the_same_rise_by_the_structures'_B3LYP-D4_kJ_per_mol": 128.9}, "rates": [{"celsius": 25, "barrier_by_ωB97M-V_kJ_per_mol": 138.2, "log10_of_the_rate_per_second_with_1_mol_per_L_of_etchant_with_its_parts_together": {"ωB97M-V": -11.4, "PBE0-D3(BJ)": -8.6, "r²SCAN-D4": -6.6, "LC-ωPBE-D3(BJ)": -15.1, "ωB97M-V in C-PCM": -13.5}}, {"celsius": 80, "barrier_by_ωB97M-V_kJ_per_mol": 148.6, "log10_of_the_rate_per_second_with_1_mol_per_L_of_etchant_with_its_parts_together": {"ωB97M-V": -9.1, "PBE0-D3(BJ)": -6.7, "r²SCAN-D4": -5.0, "LC-ωPBE-D3(BJ)": -12.2, "ωB97M-V in C-PCM": -10.9}}], "another_path": {"mechanism": "oxidation in one step", "points": ["the reactants' complex", {"point": "saddle 3", "what": "Between the two ends of its descents, Si2–O5 forms, Ge4–O5 forms, Si2–Ge4 breaks, O5–O6 breaks, H21 moves from O10 to F7, H23 moves from F7 to O9, H27 moves from O9 to O6 and H29 moves from O5 to O10.", "unstable_mode_per_cm": "536i", "that_mode_mostly_changes": ["O5–O6", "Ge4–O5"], "free_energy_at_25_C_kJ_per_mol": {"ωB97M-V": 142.0, "PBE0-D3(BJ)": 121.0, "r²SCAN-D4": 87.3, "LC-ωPBE-D3(BJ)": 160.4, "ωB97M-V in C-PCM": 155.5}, "energy_without_thermal_terms_by_ωB97M-V_kJ_per_mol": 97.9, "centre": "Si2", "centre's_charge": 0.51, "centre's_neighbours": [{"atoms": "Si2–Ge4", "group": "GeH₃, which leaves", "length_ang": 2.511, "bond_order": 0.71, "charge": 0.18}, {"atoms": "Si2–Ge1", "group": "GeH₃", "length_ang": 2.394, "bond_order": 0.96, "charge": 0.17, "angle_from_the_leaving_atom": 113}, {"atoms": "Si2–Ge3", "group": "GeH₃", "length_ang": 2.496, "bond_order": 0.79, "charge": 0.08, "angle_from_the_leaving_atom": 89}, {"atoms": "Si2–O5", "group": "O(O)", "length_ang": 1.803, "bond_order": 0.47, "charge": -0.54, "hydrogen_bonds_accepted": 1, "angle_from_the_leaving_atom": 72}, {"atoms": "Si2–H14", "group": "H", "length_ang": 1.498, "bond_order": 0.87, "charge": -0.17, "angle_from_the_leaving_atom": 135}], "other_changing_bonds": [{"atoms": "Ge4–O5", "length_ang": 2.597, "bond_order": 0.17}, {"atoms": "O5–O6", "length_ang": 1.651, "bond_order": 0.78}, {"atoms": "O5–H29", "length_ang": 1.59, "bond_order": 0.15}, {"atoms": "O6–H27", "length_ang": 1.516, "bond_order": 0.19}, {"atoms": "F7–H21", "length_ang": 1.455, "bond_order": 0.19}, {"atoms": "F7–H23", "length_ang": 1.212, "bond_order": 0.34}, {"atoms": "O9–H23", "length_ang": 1.143, "bond_order": 0.48}, {"atoms": "O9–H27", "length_ang": 1.033, "bond_order": 0.64}, {"atoms": "O10–H21", "length_ang": 1.028, "bond_order": 0.64}, {"atoms": "O10–H29", "length_ang": 1.021, "bond_order": 0.67}]}, "the products' complex"], "barrier_at_25_C_kJ_per_mol": {"ωB97M-V": 142.0, "PBE0-D3(BJ)": 121.0, "r²SCAN-D4": 87.3, "LC-ωPBE-D3(BJ)": 160.4, "ωB97M-V in C-PCM": 155.5}}, "net_reaction": {"about": "That bond's reaction with the neutral reagent, between separate molecules in the continuum with no explicit water, each at 1 mol/L but for water, which is pure. The path's own products may differ from these, as by taking up water. Against eight measured equilibria, ωB97M-V's net reactions are 28 kJ/mol (109%) too favourable for the four in which HF replaces a borate's OH, and 6 (47%) off on average for the rest.", "smiles": "OO + [GeH3][SiH]([GeH3])[GeH3] >> O + [GeH3][O][SiH]([GeH3])[GeH3]", "free_energy_at_25_C_kJ_per_mol": {"ωB97M-V": -408.1, "PBE0-D3(BJ)": -386.6, "r²SCAN-D4": -397.8, "LC-ωPBE-D3(BJ)": -401.7, "CCSD(T)": -414.5, "ωB97M-V in C-PCM": -405.4}, "energy_without_thermal_terms_by_ωB97M-V_kJ_per_mol": -421.8}, "starts_in_the_search": 7796, "series": ["Si–GeH₃, with H or GeH₃ on the centre, in which what changes is the number of GeH₃ groups on the centre", "SiH–GeH₃, with SiH₃ or GeH₃ on the centre, in which what changes is the number of GeH₃ groups on the centre", "MH with three M′H₃ groups, one of which leaves, in which what changes is the elements M and M′", "SiH(GeH₃)₂–GeH₃ with each etchant"], "structures_ang": {"the separate cluster": ["Ge -1.909 -0.690 0.993", "Si -0.333 0.466 -0.381", "Ge 1.278 1.575 0.994", "Ge 0.770 -1.084 -1.828", "H -2.629 0.277 1.957", "H -1.181 -1.755 1.840", "H -2.979 -1.405 0.141", "H -1.051 1.481 -1.202", "H 0.602 2.580 1.951", "H 2.040 0.540 1.848", "H 2.310 2.343 0.141", "H 1.814 -0.373 -2.716", "H 1.503 -2.151 -0.988", "H -0.236 -1.806 -2.750"], "the reactants' complex": ["Ge -2.613 -1.259 -1.590", "Si -0.604 -0.040 -1.151", "Ge 1.293 -1.333 -1.813", "Ge -0.634 2.045 -2.317", "O -0.345 -0.279 3.472", "O 0.746 -0.952 2.816", "F -0.768 2.174 2.364", "O -0.448 -2.913 1.425", "O 2.574 0.606 1.432", "O 1.193 2.847 1.159", "H -2.667 -2.559 -0.757", "H -2.696 -1.647 -3.081", "H -3.860 -0.419 -1.243", "H -0.523 0.223 0.308", "H 2.614 -0.633 -1.420", "H 1.301 -1.534 -3.342", "H 1.287 -2.729 -1.151", "H -1.883 2.872 -1.943", "H -0.648 1.813 -3.841", "H 0.615 2.890 -1.976", "H 0.055 2.487 1.820", "H 0.283 -1.648 2.268", "H 2.741 0.167 0.583", "H -0.442 0.562 2.965", "H 0.074 -3.109 0.629", "H 1.914 0.035 1.892", "H -1.333 -2.700 1.085", "H 1.006 3.010 0.220", "H 1.769 2.025 1.187"], "saddle 1": ["Ge -0.580 2.086 1.548", "Si 1.214 1.072 0.325", "Ge 2.435 3.326 0.182", "Ge 1.021 1.020 -2.081", "O 0.436 -0.613 0.226", "O 0.339 -1.275 1.533", "F -0.863 -3.911 -1.127", "O -2.979 -0.946 0.463", "O 0.419 -3.754 0.857", "O -1.840 -1.762 -1.663", "H -0.118 2.821 2.830", "H -1.683 1.086 2.012", "H -1.306 3.142 0.679", "H 2.368 0.545 1.114", "H 3.740 3.341 -0.691", "H 2.974 3.830 1.568", "H 1.679 4.591 -0.354", "H 0.151 -0.095 -2.732", "H 2.414 0.892 -2.746", "H 0.425 2.361 -2.572", "H -2.295 -1.398 -0.809", "H -0.566 -1.059 1.827", "H -0.167 -3.840 -0.085", "H -2.547 -0.177 0.877", "H -3.900 -0.674 0.317", "H 0.402 -2.775 1.159", "H 1.346 -3.987 0.676", "H -1.114 -1.145 -1.891", "H -1.406 -2.702 -1.438"], "intermediate 1": ["Ge -0.563 2.090 1.591", "Si 1.204 1.065 0.337", "Ge 2.432 3.317 0.166", "Ge 0.967 1.019 -2.065", "O 0.419 -0.615 0.260", "O 0.343 -1.270 1.573", "F -0.795 -3.895 -1.145", "O -2.945 -0.934 0.402", "O 0.392 -3.753 0.895", "O -1.845 -1.789 -1.726", "H -0.075 2.807 2.874", "H -1.672 1.098 2.057", "H -1.284 3.163 0.740", "H 2.375 0.540 1.102", "H 3.736 3.318 -0.708", "H 2.974 3.828 1.548", "H 1.681 4.581 -0.379", "H 0.116 -0.111 -2.717", "H 2.350 0.931 -2.756", "H 0.328 2.348 -2.536", "H -2.284 -1.407 -0.870", "H -0.554 -1.044 1.884", "H -0.153 -3.829 -0.078", "H -2.478 -0.189 0.821", "H -3.853 -0.620 0.260", "H 0.387 -2.776 1.197", "H 1.321 -4.011 0.759", "H -1.150 -1.159 -2.007", "H -1.376 -2.704 -1.481"], "saddle 2": ["Ge 0.338 3.916 0.192", "Si -0.187 1.521 0.591", "Ge 1.607 1.033 2.098", "Ge 0.622 0.932 -1.728", "O -0.786 -0.116 0.173", "O -1.527 -0.915 1.379", "F -1.802 -3.498 -1.523", "O 1.860 -2.419 0.168", "O -0.544 -3.133 0.729", "O -2.321 -1.185 -1.769", "H -0.412 4.549 -1.020", "H 1.833 4.270 -0.064", "H -0.081 4.803 1.407", "H -1.436 1.868 1.350", "H 2.980 1.255 1.417", "H 1.603 -0.434 2.600", "H 1.594 1.934 3.358", "H 1.228 -0.472 -2.001", "H 1.766 1.946 -2.002", "H -0.442 1.164 -2.831", "H -2.035 -2.480 -1.675", "H -2.462 -0.816 1.123", "H -0.989 -3.386 -0.129", "H 2.188 -1.896 0.919", "H 1.795 -1.780 -0.565", "H -1.006 -2.242 1.038", "H 0.426 -2.878 0.502", "H -1.755 -0.707 -1.102", "H -2.060 -0.834 -2.636"], "the products' complex": ["Ge 0.156 3.254 -0.426", "Si 1.444 1.338 -1.069", "Ge 3.122 0.861 0.568", "Ge -1.027 -0.196 -2.322", "O 0.856 -2.175 0.298", "O 0.465 0.008 -1.266", "F -0.965 -3.668 -0.013", "O 0.341 -0.983 2.635", "O -1.867 0.205 1.573", "O -3.048 -1.952 0.347", "H -0.647 2.965 0.860", "H 1.087 4.454 -0.147", "H -0.845 3.673 -1.525", "H 2.119 1.641 -2.364", "H 2.562 0.953 2.002", "H 4.251 1.906 0.442", "H 3.735 -0.541 0.375", "H -0.668 0.432 -3.677", "H -2.160 0.551 -1.609", "H -1.230 -1.710 -2.385", "H -0.140 -3.005 0.116", "H -2.338 -2.611 0.180", "H 0.744 -1.410 -0.323", "H 1.018 -0.304 2.783", "H 0.733 -1.770 1.204", "H -1.577 0.820 0.882", "H -0.453 -0.488 2.305", "H -2.299 -0.542 1.089", "H -3.369 -1.706 -0.534"], "saddle 3": ["Ge -0.390 0.704 1.798", "Si 1.252 0.969 0.076", "Ge 1.488 3.433 0.390", "Ge 0.248 1.411 -2.183", "O 1.202 -0.590 -0.829", "O 2.010 -1.861 -0.153", "F -1.348 -3.538 0.567", "O -2.939 0.001 -0.935", "O 0.693 -3.093 1.647", "O -1.093 -1.785 -1.173", "H 0.073 1.315 3.143", "H -0.829 -0.750 2.091", "H -1.684 1.467 1.408", "H 2.635 0.711 0.590", "H 2.243 3.737 1.722", "H 0.173 4.261 0.476", "H 2.328 4.158 -0.704", "H -0.448 0.342 -3.058", "H 1.384 2.023 -3.040", "H -0.791 2.535 -1.931", "H -1.222 -2.512 -0.457", "H 2.083 -2.414 -0.951", "H -0.316 -3.332 1.167", "H -3.785 -0.381 -0.652", "H -2.702 0.633 -0.234", "H 0.535 -2.470 2.377", "H 1.224 -2.572 0.930", "H -1.829 -1.084 -1.061", "H -0.197 -1.320 -1.024"]}, "run_times": ["search by a learned potential (OrbMol-v2) plus a model of solvation (29 atoms): 656 s on 32 vCPUs (Intel Xeon).", "convergence of saddles, with the descents to their ends, by B3LYP-D4 in C-PCM water, in PySCF, 3 runs (29 atoms): 1,338 to 5,588 s each on 16 vCPUs (AMD EPYC).", "relaxation of the lowest candidates by B3LYP-D4 in C-PCM water, in PySCF, 5 runs (29 atoms): 651 to 2,306 s each on 16 vCPUs (AMD EPYC, Intel Xeon).", "vibrations by B3LYP-D4 in C-PCM water, in PySCF, 6 runs (29 atoms): 831 to 1,109 s each on 32 vCPUs (AMD EPYC, Intel Xeon).", "search by a learned potential (OrbMol-v2) plus a model of solvation, 3 runs (14 to 15 atoms): 77 to 381 s each on 16 vCPUs (AMD EPYC, Intel Xeon).", "relaxation of the lowest candidates by B3LYP-D4 in C-PCM water, in PySCF, 4 runs (3 to 15 atoms): 17 to 132 s each on 4 vCPUs (AMD EPYC).", "vibrations by B3LYP-D4 in C-PCM water, in PySCF, 2 runs (14 to 15 atoms): 179 to 197 s each on 16 vCPUs (AMD EPYC, Intel Xeon).", "vibrations by B3LYP-D4 in C-PCM water, in PySCF, 3 runs (3 to 15 atoms): 7 to 336 s each on 4 vCPUs (AMD EPYC).", "search by a learned potential (OrbMol-v2) plus a model of solvation, 2 runs (3 to 4 atoms): 10 to 60 s each on 4 vCPUs (AMD EPYC).", "relaxation of the lowest candidates by B3LYP-D4 in C-PCM water, in PySCF (15 atoms): 262 s on 8 vCPUs (AMD EPYC).", "def2-TZVPD single points in PySCF, in four functionals in SMD water, and in ωB97M-V also in C-PCM and a vacuum, 6 runs (29 atoms): 673 to 963 s each on 8 vCPUs (AMD EPYC, Intel Xeon).", "def2-TZVPD single points in PySCF, in four functionals in SMD water, and in ωB97M-V also in C-PCM and a vacuum, 5 runs (3 to 15 atoms): 18 to 273 s each on 4 vCPUs (AMD EPYC)."]}